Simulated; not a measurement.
{"formula": "NbNiTe2", "space_group": "P2_1/c", "property": "one free layer's structure and bands, and the energy to peel it off the crystal", "method": {"name": "r²SCAN+rVV10", "program": "dft", "known_error": "In our tests its exfoliation energies lay within the wide scatter of measurements for three crystals and 35% under the one measurement for a fourth, and of gapless layers only graphene has been compared, whose work function it put 0.3 eV too low."}, "notes": ["The layer's values leave out spin–orbit coupling.", "The shortest contact between the crystal's layers is Te–Te.", "The layer was relaxed with about 14 Å of vacuum between its images, keeping its symmetry, and wasn't tested for distortions or unstable vibrations. Its cell is converged to about 0.3% by its stress, with any steps made between relaxations in fixed cells.", "The space group and the ground state are the bulk crystal's, as are the sizes of the errors in the later notes, though their warnings about the method hold for the layer too."], "values": {"exfoliation_energy_meV_per_Å2": 24.4, "exfoliation_energy_meV_per_atom": 76, "layer_band_gap_eV": 0.0, "layer_states_at_fermi_level_per_eV_per_atom": 0.6, "layer_work_function_eV": 4.58, "layer_magnetic_order": "none", "layer_thickness_between_outermost_nuclei_Å": 4.62, "layer_strain_when_freed_percent": {"least": -0.5, "greatest": 0.0}, "layer_spacing_in_the_crystal_Å": 7.32, "shortest_contact_between_layers_Å": 3.89}, "structure": {"free_layer": {"layer_group_in_its_standard_setting": "p2_1/b11", "cell": {"a": 6.281, "b": 7.887, "gamma": 90.0}, "columns": ["element", "x", "y", "height_Å"], "atoms": [["Ni", 0.1441, 0.4989, -0.845], ["Ni", 0.3559, 0.9989, -0.845], ["Ni", 0.6441, 0.0011, 0.845], ["Ni", 0.8559, 0.5011, 0.845], ["Nb", 0.5115, 0.7018, -0.095], ["Nb", 0.9885, 0.2018, -0.095], ["Nb", 0.0115, 0.7982, 0.095], ["Nb", 0.4885, 0.2982, 0.095], ["Te", 0.2465, 0.7482, -2.309], ["Te", 0.2535, 0.2482, -2.309], ["Te", 0.7475, 0.9796, -1.651], ["Te", 0.7525, 0.4796, -1.651], ["Te", 0.2475, 0.5204, 1.651], ["Te", 0.2525, 0.0204, 1.651], ["Te", 0.7465, 0.7518, 2.309], ["Te", 0.7535, 0.2517, 2.309]], "relaxed_in": "r²SCAN+rVV10"}, "bulk_crystal": {"cell": {"a": 8.291, "b": 6.281, "c": 7.927, "beta": 117.95}, "sites": [["Ni", "4e", 0.1184, 0.1431, 0.0584], ["Nb", "4e", 0.0111, 0.51, 0.802], ["Te", "4e", 0.2213, 0.748, 0.625], ["Te", "4e", 0.3163, 0.2478, 0.9061]], "relaxed_in": "r²SCAN+rVV10", "starting_structure": "a calculated one from the Open Quantum Materials Database"}}, "ground_state": {"method": "r²SCAN+rVV10", "program": "dft", "energy_above_hull_meV_per_atom": 0, "magnetic_order": "none"}, "run_times": {"this_property": ["r²SCAN+rVV10 single point, 15 runs (16 atoms): from 18 s (63 k-points, cell with vacuum) to 57 s (567 k-points) on 16 vCPUs (AMD EPYC), summing to 9.7 min.", "r²SCAN+rVV10 relaxation in a fixed cell, 4 runs (16 atoms, 63 k-points, cell with vacuum): from 27 s (5 steps) to 43 s (7 steps) on 16 vCPUs (AMD EPYC), summing to 2.2 min.", "r²SCAN+rVV10 single point with band energies (16 atoms, 63 k-points, bands at 92 k-points, cell with vacuum): 49 s on 16 vCPUs (AMD EPYC).", "Together these used 3.4 vCPU-hours."]}}